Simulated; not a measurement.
{"formula": "Pt6Cu5Ga", "space_group": "Immm", "property": "plasma frequency and Fermi velocity", "method": {"name": "r²SCAN", "program": "The DFT code and BoltzTraP2 26.3.1", "known_error": "In our tests on 28 metals, its plasma frequencies missed the measured ones by 13% in the median and were mostly too high, most of all in the magnets Fe and FeSn, at 1.7 and 2.6 times the measured."}, "notes": ["BoltzTraP2 interpolated the bands from 13202 irreducible k-points. The sums over the Fermi surface are at 300 K, without spin–orbit coupling. The plasma frequency is Drude's, unscreened. All electrons are taken to have one mean free path λ, which isn't calculated. Correlations that make electrons heavier are left out."], "values": {"plasma_frequency_eV": 6.07, "rms_fermi_velocity_1e5_m_per_s": 6.89, "resistivity_times_mean_free_path_1e-16_ohm_m2": 9.8, "lowest_plasma_frequency_eV": 5.8, "highest_plasma_frequency_eV": 6.27, "resistivity_times_mean_free_path_along_best_axis_1e-16_ohm_m2": 9.15, "resistivity_times_mean_free_path_along_worst_axis_1e-16_ohm_m2": 10.4}, "structure": {"cell": {"a": 3.955, "b": 6.984, "c": 11.824}, "sites": [["Pt", "4g", 0, 0.2563, 0], ["Pt", "8l", 0, 0.2465, 0.3336], ["Cu", "2b", 0, 0.5, 0.5], ["Cu", "4i", 0, 0, 0.1643], ["Cu", "4j", 0.5, 0, 0.3265], ["Ga", "2c", 0.5, 0.5, 0]], "relaxed_in": "r²SCAN", "starting_structure": "a calculated one from the Alexandria database"}, "ground_state": {"method": "r²SCAN", "program": "dft", "energy_above_hull_meV_per_atom": 6, "magnetic_order": "none"}, "notes_on_the_results": {"notes": ["The plasma frequency is 6.27 eV along a, 6.11 along b and 5.80 along c, with a root mean square of 6.07. On their own k-mesh, these sums have 0.40 states per eV and atom at the Fermi level.", "The resistivity times λ is 9.15 × 10⁻¹⁶ Ω m² along a, 9.97 along b and 10.4 along c, with a harmonic mean of 9.80."]}, "run_times": {"this_property": ["r²SCAN single point with band energies, 33 runs (12 atoms, 300 k-points): from 11 s (bands at 93 k-points) to 44 s (bands at 777 k-points) on 16 vCPUs, summing to 15 min.", "BoltzTraP2, band interpolation and Boltzmann transport, 4 runs (12 atoms, 8 bands): from 13 s (221 irreducible k-points) to 20 s (1,513 irreducible k-points) on 4 vCPUs (AMD EPYC), summing to 62 s.", "BoltzTraP2, band interpolation and Boltzmann transport, 2 runs (12 atoms, 8 bands): 62 s (4,163 irreducible k-points) and 12 min (13,202 irreducible k-points) on 32 vCPUs (AMD EPYC).", "Together these used 11 vCPU-hours."]}}